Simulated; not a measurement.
{"material": "amorphous Al₇₅La₂₅ oxynitride with 11% N", "family": "amorphous high-κ oxides", "design": {"base": "Al", "second": "La", "second_percent": 25, "third": null, "third_percent": 0, "fourth": null, "fourth_percent": 0, "nitrogen": 11}, "nominal_atomic_percent": {"Al": 30.97, "La": 10.32, "N": 6.46, "O": 52.25}, "method": "One cell of this glass, which learned potentials quenched from the melt and DFT then relaxed. One cell's values scatter about the glass's. Springs kept the hot anions from pairing. So fast a quench leaves more disorder than a real glass has, and the composition may really crystallise or unmix. VASP then calculated the cells in r²SCAN+rVV10 at one k-point, without spin. A cell counts as relaxed if no force is over 0.15 eV/Å. A learned potential proposes how the ions follow a strain or a field, and directions in which it slides are pinned. That can leave one cell's modulus a fifth too high. The moduli are Voigt's averages, an upper bound. Neighbours are counted within 1.32 times the cation's usual distance to its three nearest anions, and their means are over the cations. The mean bond length averages each kind of bond's median. The formation energy is from the elements' crystals and molecules, whose runs had their own cutoff and k-meshes, with no correction. The electrons' responses are plain r²SCAN's. The spectrum is of independent electrons on a finer mesh, with the empty bands raised by HSE06's shift. Tauc's line is fitted where α is 30,000 to 200,000 per cm, and no gap is given where it ends well below the cells' lowest transitions. The index is at 633 nm, from ε∞ in a finite field, with that spectrum's dispersion.", "check_against_measurements": {"summary": "Against measurements on dense films and bulk glasses of oxides and oxynitrides, this method's mean error, and its root-mean-square error in a change, were: density 1% low and 5% (45 cases); Young's modulus 18% low and 21% (29 cases); index 1% high and 3% (34 cases); dielectric constant κ 3% low and 37% (76 cases); Tauc gap 13% low and 23% (31 cases, and 1 with no value). Over amorphous materials of all sorts, they were 1% high and 2% for 50 bond lengths, and 1% high and 13% for 53 coordination numbers. No formation energy or thermal conductivity was compared.", "properties": {"density": {"bar": "met", "least_change_taken_as_resolved": "12%"}, "Young's modulus": {"bar": "missed, with an error in a change of 21% (23% among films), against a bar of 11% and 64% for predicting no change", "least_change_taken_as_resolved": "26%"}, "refractive index": {"bar": "missed, with an error in a change of 4.1% among films, against a bar of 3.5% and 19% for predicting no change", "least_change_taken_as_resolved": "7%"}, "dielectric constant κ": {"bar": "missed, with an error in a change of 37% (45% among films), against a bar of 15% and 90% for predicting no change", "least_change_taken_as_resolved": "57%"}, "Tauc gap": {"bar": "missed, with an error in a change of 23%, against a bar of 9% and 39% for predicting no change", "least_change_taken_as_resolved": "26%"}, "mean bond length": {"bar": "missed, with an error in a change of 2.7% among films, against a bar of 2% and 22% for predicting no change", "least_change_taken_as_resolved": "4%"}, "mean coordination number": {"bar": "missed, with an error in a change of 13% (15% among films), against a bar of 10% and 69% for predicting no change", "least_change_taken_as_resolved": "17%"}}}, "atoms_in_the_cell": {"Al": 30, "La": 10, "N": 6, "O": 51}, "density_g_per_cm3": 4.126, "youngs_modulus_gpa": 127.633, "mean_coordination": 4.95, "mean_bond_length_angstrom": 2.07, "formation_energy_ev_per_atom": -3.171, "static_dielectric_constant": 12.316, "refractive_index": 1.828, "tauc_gap_ev": 5.157, "bulk_modulus_gpa": 106.246, "shear_modulus_gpa": 49.098, "electronic_dielectric_constant": 3.269, "hse06_gap_between_levels_at_gamma_ev": 4.376, "failures": [], "structure_from_the_learned_potential": {"cubic_cell_side_angstrom": 10.757, "positions_angstrom": {"Al": [[8.288, 7.178, 6.329], [8.639, 1.866, 6.113], [5.108, 6.52, 6.636], [8.965, 1.989, 8.914], [2.141, 2.733, 3.686], [2.755, 4.011, 1.147], [1.231, 5.057, 9.577], [5.837, 8.467, 0.108], [3.504, 7.427, 9.09], [10.672, 2.65, 0.758], [7.804, 6.019, 1.543], [0.909, 8.644, 1.051], [6.927, 0.837, 4.03], [8.92, 9.696, 4.69], [4.345, 0.762, 4.9], [0.181, 0.007, 9.482], [9.584, 6.682, 3.995], [6.038, 1.721, 8.896], [0.562, 9.147, 3.565], [0.332, 5.769, 1.563], [9.197, 5.02, 9.984], [7.506, 7.094, 8.682], [10.138, 1.649, 3.315], [3.444, 9.106, 5.177], [2.261, 2.269, 9.592], [3.447, 6.972, 1.28], [3.102, 10.684, 2.541], [5.512, 0.86, 1.129], [7.908, 2.763, 0.82], [3.614, 10.548, 7.96]], "La": [[3.585, 3.709, 6.967], [0.526, 7.895, 7.884], [7.163, 9.93, 7.391], [10.718, 4.405, 6.459], [6.174, 8.41, 3.465], [5.497, 4.469, 10.236], [0.883, 0.863, 6.118], [5.807, 3.778, 3.884], [2.556, 6.16, 4.374], [8.666, 10.197, 1.139]], "N": [[8.921, 7.905, 7.868], [7.875, 10.237, 3.313], [0.996, 4.342, 0.587], [6.46, 1.951, 10.703], [9.198, 1.789, 1.751], [9.171, 3.234, 10.249]], "O": [[8.038, 6.54, 3.195], [4.552, 7.888, 5.689], [10.425, 5.462, 8.82], [3.793, 5.372, 0.742], [0.447, 9.244, 10.288], [9.461, 5.914, 0.808], [10.061, 8.295, 4.624], [4.682, 5.237, 5.483], [2.707, 1.268, 8.246], [4.54, 2.482, 5.232], [3.36, 10.593, 6.157], [3.417, 2.928, 10.715], [3.125, 8.897, 8.253], [7.596, 5.667, 9.67], [10.274, 8.573, 2.108], [7.41, 2.347, 4.895], [4.133, 7.942, 10.716], [1.855, 8.59, 4.727], [6.8, 6.524, 7.07], [9.969, 2.379, 4.919], [1.772, 9.627, 2.221], [0.825, 1.498, 10.341], [3.126, 3.94, 2.891], [5.958, 0.094, 5.33], [4.423, 6.18, 8.233], [7.167, 4.322, 1.495], [5.248, 0.213, 8.444], [10.613, 10.743, 3.972], [3.833, 0.482, 1.128], [9.886, 2.342, 7.426], [9.218, 0.372, 9.584], [1.633, 7.044, 1.32], [9.188, 5.911, 5.543], [7.631, 8.508, 5.39], [4.192, 9.908, 3.751], [0.821, 2.409, 2.538], [2.772, 1.107, 3.857], [5.862, 1.563, 2.788], [6.485, 8.383, 9.263], [1.771, 3.25, 5.334], [0.558, 10.296, 7.844], [4.07, 7.201, 2.869], [7.526, 1.679, 7.855], [1.782, 3.708, 8.606], [6.628, 7.253, 1.111], [1.985, 6.621, 9.4], [0.209, 5.82, 3.318], [1.568, 6.038, 6.418], [5.254, 3.191, 8.394], [6.223, 9.929, 0.994], [8.919, 0.1, 6.055]]}}, "structure_relaxed_by_dft": {"cubic_cell_side_angstrom": 10.764, "positions_angstrom": {"Al": [[8.305, 7.195, 6.344], [8.643, 1.863, 6.125], [5.117, 6.533, 6.646], [8.968, 1.993, 8.93], [2.145, 2.736, 3.685], [2.757, 4.013, 1.146], [1.232, 5.074, 9.583], [5.838, 8.467, 0.112], [3.505, 7.442, 9.099], [10.674, 2.657, 0.76], [7.799, 6.017, 1.566], [0.92, 8.651, 1.054], [6.929, 0.834, 4.026], [8.931, 9.704, 4.689], [4.347, 0.759, 4.888], [0.185, 0.005, 9.485], [9.59, 6.685, 4.005], [6.039, 1.719, 8.905], [0.564, 9.153, 3.572], [0.322, 5.778, 1.567], [9.196, 5.029, 9.99], [7.505, 7.102, 8.688], [10.146, 1.651, 3.316], [3.442, 9.108, 5.182], [2.263, 2.274, 9.591], [3.451, 6.974, 1.284], [3.109, 10.69, 2.531], [5.513, 0.852, 1.12], [7.908, 2.76, 0.824], [3.612, 10.566, 7.954]], "La": [[3.584, 3.715, 6.971], [0.526, 7.893, 7.878], [7.17, 9.936, 7.389], [10.737, 4.395, 6.465], [6.17, 8.413, 3.476], [5.505, 4.48, 10.241], [0.881, 0.862, 6.116], [5.806, 3.765, 3.894], [2.563, 6.167, 4.378], [8.676, 10.192, 1.129]], "N": [[8.918, 7.937, 7.885], [7.891, 10.246, 3.306], [0.991, 4.353, 0.584], [6.469, 1.943, 10.707], [9.206, 1.801, 1.754], [9.17, 3.242, 10.263]], "O": [[8.031, 6.536, 3.219], [4.556, 7.899, 5.699], [10.431, 5.469, 8.826], [3.794, 5.375, 0.738], [0.452, 9.254, 10.299], [9.452, 5.922, 0.816], [10.071, 8.305, 4.628], [4.694, 5.251, 5.485], [2.712, 1.287, 8.232], [4.534, 2.474, 5.244], [3.365, 10.6, 6.151], [3.414, 2.929, 10.724], [3.138, 8.911, 8.256], [7.594, 5.668, 9.664], [10.287, 8.577, 2.111], [7.421, 2.337, 4.893], [4.135, 7.943, 10.729], [1.852, 8.59, 4.735], [6.809, 6.546, 7.069], [9.979, 2.376, 4.929], [1.767, 9.639, 2.231], [0.826, 1.499, 10.337], [3.126, 3.956, 2.895], [5.96, 0.089, 5.317], [4.435, 6.194, 8.246], [7.156, 4.321, 1.51], [5.249, 0.215, 8.442], [10.629, 10.753, 3.978], [3.836, 0.454, 1.102], [9.894, 2.34, 7.439], [9.228, 0.372, 9.591], [1.637, 7.046, 1.333], [9.217, 5.932, 5.568], [7.648, 8.518, 5.392], [4.182, 9.906, 3.752], [0.823, 2.415, 2.543], [2.79, 1.114, 3.842], [5.843, 1.545, 2.791], [6.481, 8.388, 9.272], [1.774, 3.241, 5.339], [0.571, 10.302, 7.845], [4.076, 7.208, 2.875], [7.531, 1.68, 7.859], [1.787, 3.723, 8.613], [6.628, 7.251, 1.117], [1.982, 6.64, 9.404], [0.208, 5.824, 3.325], [1.598, 6.018, 6.423], [5.256, 3.194, 8.408], [6.227, 9.925, 1.002], [8.932, 0.1, 6.05]]}}, "run_times": ["melt and quench on the learned potential PET-MAD-S 1.6 (with VASP's single points, to correct its pressure), 6 runs (97 to 104 atoms): 4,636 to 6,565 s each on 4 vCPUs (AMD EPYC).", "r²SCAN+rVV10 relaxation in VASP, 6 runs (97 to 104 atoms): 419 to 1,112 s each on 16 vCPUs (AMD EPYC).", "r²SCAN response to a field in VASP, 4 runs (97 to 99 atoms): 1,559 to 2,172 s each on 16 vCPUs (AMD EPYC).", "r²SCAN+rVV10 force constants in VASP, 4 runs (97 to 99 atoms): 809 to 1,586 s each on 16 vCPUs (AMD EPYC).", "r²SCAN+rVV10 elastic constants in VASP, 6 runs (97 to 104 atoms): 802 to 1,456 s each on 16 vCPUs (AMD EPYC, Intel Xeon).", "HSE06 levels in VASP, 4 runs (97 to 99 atoms): 167 to 369 s each on 16 vCPUs (AMD EPYC).", "r²SCAN optical spectrum in VASP, 4 runs (97 to 99 atoms): 747 to 1,048 s each on 16 vCPUs (AMD EPYC)."]}